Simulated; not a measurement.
{"formula": "NaAg2CeBr6", "space_group": "R3", "property": "band gap", "method": {"name": "HSE06, without phonons or spin–orbit coupling", "program": "dft", "known_error": "We have no test on such magnets, and in our tests on 44 magnetic insulators of 3d metals HSE06 missed the measured gap by 0.7 eV on average."}, "notes": ["The remaining notes are on the crystal's structure and ground state.", "r²SCAN+U can choose the wrong magnetic order, or give one to a crystal that really has none."], "caution": "The crystal's structure or ground state is in some doubt; see the notes after the results.", "structure": {"cell": {"a": 7.235, "c": 20.157}, "sites": [["Na", "3a", 0, 0, 0], ["Ag", "3a", 0, 0, 0.1876], ["Ag", "3a", 0, 0, 0.6894], ["Ce", "3a", 0, 0, 0.5041], ["Br", "9b", 0.0181, 0.6732, 0.7621], ["Br", "9b", -0.0142, 0.3077, 0.596]], "relaxed_in": "r²SCAN+U (U = 1 eV on Ce)", "starting_structure": "a calculated one from the Alexandria database"}, "values": {"band_gap_eV": 3.54, "gap_type": "direct", "valence_top_at": "Γ", "conduction_bottom_at": "Γ", "least_direct_gap_eV": 3.54, "sizes_of_the_largest_moments_within_atomic_spheres_μB": {"Ce": 0.99}}, "ground_state": {"method": "r²SCAN+U", "program": "dft", "energy_above_hull_meV_per_atom": 22, "band_gap_eV": 2.14, "magnetic_order": "ferromagnetic", "kind_of_order_is_decided_in_this_method": false}, "notes_on_the_results": {"notes": ["Both edges belong to the majority spin.", "The remaining notes are on the crystal's structure and ground state.", "The crystal's relaxation moved far from the starting structure.", "The magnetic order is undecided, since the lowest states are too close to rank with confidence. The spins lie 7.2 Å or more apart and hardly couple, so they would be paramagnetic at all but the lowest temperatures."]}, "run_times": {"this_property": ["HSE06 single point with band energies (10 atoms, 25 k-points, bands at 4 k-points, spin-polarised): 5.5 min on 16 vCPUs (Intel Xeon)."]}}